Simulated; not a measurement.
{"formula": "K2Tl2SnBr6", "space_group": "C2/m", "property": "band gap", "method": {"name": "HSE06, without phonons or spin–orbit coupling, but for the values that name the coupling", "program": "dft", "known_error": "In our tests on ten halides of Tl or Pb, HSE06 without spin–orbit coupling missed the measured gap by 0.3 eV on average, either way."}, "notes": ["HSE06's band edges were sought on its k-mesh, at points where the ground state's bands lie at or near their edges, and where its own levels pointed to a narrower gap. So a place that symmetry doesn't fix is usually taken from those bands, and is only rough.", "The change that spin–orbit coupling makes to the gap is from HSE06 made self-consistent with it.", "In our tests on five halides of Tl or Pb, HSE06's gap with the coupling was 0.4 to 1.0 eV narrower than the measured one.", "Coordinates of k are in the reciprocal axes of the conventional cell."], "values": {"band_gap_eV": 3.15, "gap_type": "indirect", "valence_top_at": "near k = (0.38, 0, −0.41)", "conduction_bottom_at": "zone-boundary point k = (0, 1, 0)", "least_direct_gap_eV": 3.22, "least_direct_gap_at": "zone-boundary point k = (0, 1, 0)", "band_gap_with_spin_orbit_eV": 2.91, "least_direct_gap_with_spin_orbit_eV": 2.99}, "structure": {"cell": {"a": 8.124, "b": 13.431, "c": 7.854, "beta": 109.47}, "sites": [["K", "4g", 0, 0.3386, 0], ["Tl", "4h", 0, 0.1789, 0.5], ["Sn", "2a", 0, 0, 0], ["Br", "4i", 0.2212, 0, 0.7608], ["Br", "8j", 0.2319, 0.1564, 0.2286]], "relaxed_in": "r²SCAN+rVV10", "starting_structure": "a calculated one from the Alexandria database"}, "ground_state": {"method": "r²SCAN+rVV10", "program": "dft", "energy_above_hull_meV_per_atom": 42, "band_gap_eV": 2.71, "band_gap_with_spin_orbit_eV": 2.47, "magnetic_order": "none"}, "run_times": {"this_property": ["HSE06 single point with band energies, 2 runs (11 atoms): 13 s (3×3×3 k-mesh, bands at 6 k-points) and 16 s (12 k-points, bands at 2 k-points) on 16 vCPUs.", "HSE06+SOC single point with band energies (11 atoms, 12 k-points, bands at 2 k-points): 54 s on 16 vCPUs (Intel Xeon).", "Together these used 22 vCPU-minutes."]}}